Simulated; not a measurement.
{"formula": "Tm(HCO2)3", "space_group": "R3m", "property": "band gap", "method": {"name": "HSE06, without phonons or spin–orbit coupling", "program": "our DFT code"}, "notes": ["Real 4f levels can lie within the gap, and absorb light below it.", "Coordinates of k are in the reciprocal axes of the conventional cell.", "The remaining notes are on the crystal's structure and ground state.", "Tm is calculated as trivalent, with its 4f electrons held in the core, so their moment and levels are left out. Its PAW file is pslibrary's, regenerated with an added f projector that was set by agreement with VASP.", "Tm's empty 4f level may really lie below the conduction band, and narrow the gap."], "structure": {"cell": {"a": 10.248, "c": 3.908}, "sites": [["Tm", "3a", 0, 0, 0], ["H", "9b", 0.1613, 0.8387, 0.4809], ["C", "9b", 0.1794, 0.8206, 0.2134], ["O", "9b", 0.1302, 0.8698, 0.9833], ["O", "9b", 0.2497, 0.7503, 0.159]], "relaxed_in": "r²SCAN", "starting_structure": "a calculated one from the Materials Project"}, "values": {"band_gap_eV": 5.8, "gap_type": "direct", "valence_top_at": "zone-boundary point k = (0, 1, 0.5)", "conduction_bottom_at": "zone-boundary point k = (0, 1, 0.5)", "least_direct_gap_eV": 5.8}, "ground_state": {"method": "r²SCAN", "program": "our DFT code", "energy_above_hull_meV_per_atom": 132, "band_gap_eV": 4.49, "magnetic_order_without_4f_moments": "none"}, "notes_on_the_results": {"on_the_method": {"known_error": "In our tests on crystals other than halides to which it gave 4 to 6 eV, HSE06 missed 14 measured band gaps by 0.4 eV on average, nearly always too narrow, and 28 edges of absorption by as much, either way."}}, "run_times": {"this_property": ["Our DFT code, HSE06 single point with band energies (13 atoms, 54 k-points, bands at 1 k-point): 22 s on 16 vCPUs (AMD EPYC)."]}}